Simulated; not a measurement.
{"formula": "Y6MoO12", "space_group": "R-3", "property": "core-level binding energy in X-ray photoemission", "of": {"line": "Mo 3d5/2"}, "method": {"name": "HSE06 without the valence electrons' spin–orbit coupling, with a core electron taken out of one atom in a supercell of 38 atoms, and the valence electrons relaxed (ΔSCF)", "program": "dft", "known_error": "In our tests without moments, this calculation in HSE06 put 15 measured lines of elements past Ti too low by 0.4 to 2.8 eV, so only differences between one element's crystals should be set against measurements."}, "notes": ["The hole leaves the supercell charged. The DFT code adds 0.58 eV for its periodic images, with the electrons' permittivity of 4.3 to 4.5 that it gives in r²SCAN.", "Counted from the valence band's top, an energy tells as much of that top as of the atom's charge, and a spectrum that is counted from the Fermi level would lie higher.", "The energies are the calculation's own, with no measured line to set their scale. In the supercell, the DFT code's search for a lower state of the electrons was off. Satellites, vibrations and surfaces are left out.", "The remaining notes are on the crystal's structure and ground state.", "The gap in r²SCAN is typically 20 to 30% too narrow, by our tests."], "structure": {"cell": {"a": 9.75, "c": 9.326}, "sites": [["Y", "18f", 0.0424, 0.2551, 0.6439], ["Mo", "3a", 0, 0, 0], ["O", "18f", 0.032, 0.2235, 0.4003], ["O", "18f", 0.038, 0.1828, 0.8879]], "relaxed_in": "r²SCAN", "starting_structure": "a calculated one from the Materials Cloud three-dimensional crystals database, as copied in the data set Massive Atomic Diversity"}, "values": {"binding_energy_from_the_valence_band_top_eV": 229.48, "counted_from": "the valence band's top"}, "ground_state": {"method": "r²SCAN", "program": "dft", "energy_above_hull_meV_per_atom": 0, "magnetic_order": "none"}, "notes_on_the_results": {"notes": ["The same calculation in plain r²SCAN gives 231.07 eV. Part of that difference is the core's own, and alike in all of the element's crystals.", "The energies include +0.05 eV, by which a finer search of the k-points moves their zero in the ground state's own functional."]}, "run_times": {"this_property": ["HSE06 single point (19 atoms, 18 k-points): 15 s on 16 vCPUs (AMD EPYC).", "r²SCAN DFPT permittivity and Born charges with their ground state (19 atoms, 100 k-points, 100-point k-mesh for the density and further k-points of its own for the field's response): 22 s on 16 vCPUs (Intel Xeon).", "pydefect, image-charge correction: 3 s on 4 vCPUs (AMD EPYC).", "HSE06 ΔSCF core-level binding energy from a ground state and a spin-polarised core-hole run (38 atoms, 9 k-points): 2.8 min on 16 vCPUs (AMD EPYC).", "r²SCAN single point (19 atoms, 18 k-points): 5 s on 4 vCPUs (AMD EPYC).", "r²SCAN ΔSCF core-level binding energy from a ground state and a spin-polarised core-hole run (38 atoms, 9 k-points): 26 s on 16 vCPUs (Intel Xeon).", "Together these used 61 vCPU-minutes."]}}